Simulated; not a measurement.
{"formula": "Bi4V2O11", "space_group": "P1", "property": "electric field gradients and quadrupole couplings", "method": {"name": "r²SCAN", "program": "dft", "known_error": "In our tests on 74 crystals, 83 quadrupole couplings of various elements lay typically 10% from the measured ones, and within 25% four times in five, though small ones can be far off."}, "notes": ["The gradients are for atoms at rest. Vzz is the tensor's principal value of largest size. A coupling is the size of eQVzz/h, for the isotope's tabulated quadrupole moment Q (Stone, IAEA, INDC(NDS)-0833, 2021, and for Bi arXiv:2503.19488). A site's number counts its element's sites in the structure's order. The gradients are calculated with harder PAW data than usual, which can change the gradients at elements other than Bi by about a tenth.", "Spin–orbit coupling is left out, which can move the gradients at and beside Bi. In our tests it moved some heavy elements' by next to nothing, and Bi's in Bi₂Se₃ by over half.", "The remaining notes are on the crystal's structure and ground state.", "With spin–orbit coupling a gap in r²SCAN is usually too narrow, so it needn't be nearer the real one than the gap without."], "caution": "Some of these results are doubtful; see the notes after them.", "structure": {"cell": {"a": 5.711, "b": 6.886, "c": 8.475, "alpha": 76.56, "beta": 75.04, "gamma": 69.87}, "sites": [["Bi", "1a", 0, 0, 0], ["Bi", "1a", 0.0736, 0.4235, 0.6472], ["Bi", "1a", 0.579, 0.604, 0.3436], ["Bi", "1a", 0.9062, -0.0051, 0.5398], ["V", "1a", 0.4451, 0.1384, 0.2945], ["V", "1a", 0.5839, 0.8214, 0.9024], ["O", "1a", 0.0208, 0.059, 0.7404], ["O", "1a", 0.1744, 0.0928, 0.2877], ["O", "1a", 0.217, 0.6985, 0.5122], ["O", "1a", 0.3456, 0.7186, 0.011], ["O", "1a", 0.4012, 0.297, 0.4414], ["O", "1a", 0.4439, 0.0746, 0.8564], ["O", "1a", 0.5894, 0.2403, 0.1142], ["O", "1a", 0.659, 0.8958, 0.3561], ["O", "1a", 0.7524, 0.7292, 0.7172], ["O", "1a", 0.7974, 0.7762, 0.0321], ["O", "1a", 0.8289, 0.4218, 0.5027]], "relaxed_in": "r²SCAN", "starting_structure": "a calculated one from the Alexandria database"}, "values": {"sites": {"Bi1": {"Vzz_1e21_V_per_m2": -35.6, "asymmetry": 0.55, "Vzz_axis": "at 40° to its shortest bond (to O)", "isotope": "209Bi", "quadrupole_coupling_size_MHz": 363, "highest_NQR_line_MHz": 59.0}, "Bi2": {"Vzz_1e21_V_per_m2": -50.0, "asymmetry": 0.45, "Vzz_axis": "at 21° to its shortest bond (to O)", "isotope": "209Bi", "quadrupole_coupling_size_MHz": 510, "highest_NQR_line_MHz": 83.6}, "Bi3": {"Vzz_1e21_V_per_m2": 37.0, "asymmetry": 0.8, "Vzz_axis": "at 77° to its shortest bond (to O)", "isotope": "209Bi", "quadrupole_coupling_size_MHz": 377, "highest_NQR_line_MHz": 59.5}, "Bi4": {"Vzz_1e21_V_per_m2": 30.8, "asymmetry": 0.92, "Vzz_axis": "at 84° to its shortest bond (to O)", "isotope": "209Bi", "quadrupole_coupling_size_MHz": 314, "highest_NQR_line_MHz": 48.6}, "V1": {"Vzz_1e21_V_per_m2": -3.59, "asymmetry": 0.67, "isotope": "51V", "quadrupole_coupling_size_MHz": 4.51, "highest_NQR_line_MHz": 0.922}, "V2": {"Vzz_1e21_V_per_m2": -2.73, "asymmetry": 0.62, "isotope": "51V", "quadrupole_coupling_size_MHz": 3.44, "highest_NQR_line_MHz": 0.707}, "O1": {"Vzz_1e21_V_per_m2": 9.04, "asymmetry": 0.54, "isotope": "17O", "quadrupole_coupling_size_MHz": 5.59, "highest_NQR_line_MHz": 1.6}, "O2": {"Vzz_1e21_V_per_m2": 2.59, "asymmetry": 0.47, "isotope": "17O", "quadrupole_coupling_size_MHz": 1.6, "highest_NQR_line_MHz": 0.462}, "O3": {"Vzz_1e21_V_per_m2": -7.77, "asymmetry": 0.55, "isotope": "17O", "quadrupole_coupling_size_MHz": 4.81, "highest_NQR_line_MHz": 1.37}, "O4": {"Vzz_1e21_V_per_m2": 2.46, "asymmetry": 0.75, "isotope": "17O", "quadrupole_coupling_size_MHz": 1.52, "highest_NQR_line_MHz": 0.419}, "O5": {"Vzz_1e21_V_per_m2": 3.45, "asymmetry": 0.57, "isotope": "17O", "quadrupole_coupling_size_MHz": 2.14, "highest_NQR_line_MHz": 0.608}, "O6": {"Vzz_1e21_V_per_m2": 1.14, "asymmetry": 0.74, "isotope": "17O", "quadrupole_coupling_size_MHz": 0.708, "highest_NQR_line_MHz": 0.196}, "O7": {"Vzz_1e21_V_per_m2": -2.23, "asymmetry": 0.85, "isotope": "17O", "quadrupole_coupling_size_MHz": 1.38, "highest_NQR_line_MHz": 0.374}, "O8": {"Vzz_1e21_V_per_m2": -4.15, "asymmetry": 0.96, "isotope": "17O", "quadrupole_coupling_size_MHz": 2.57, "highest_NQR_line_MHz": 0.683}, "O9": {"Vzz_1e21_V_per_m2": -3.72, "asymmetry": 0.22, "isotope": "17O", "quadrupole_coupling_size_MHz": 2.3, "highest_NQR_line_MHz": 0.683}, "O10": {"Vzz_1e21_V_per_m2": 4.57, "asymmetry": 0.75, "isotope": "17O", "quadrupole_coupling_size_MHz": 2.83, "highest_NQR_line_MHz": 0.78}, "O11": {"Vzz_1e21_V_per_m2": 10.3, "asymmetry": 0.4, "isotope": "17O", "quadrupole_coupling_size_MHz": 6.35, "highest_NQR_line_MHz": 1.85}}}, "ground_state": {"method": "r²SCAN", "program": "dft", "energy_above_hull_meV_per_atom": 80, "magnetic_order": "none"}, "notes_on_the_results": {"notes": ["By Löwdin's projections, Bi1's p orbital along the axis of Vzz holds 0.61 electrons, and the two across it 0.50 each on average; Bi2's p orbital along the axis of Vzz holds 0.63 electrons, and the two across it 0.50 each on average; Bi3's p orbital along the axis of Vzz holds 0.48 electrons, and the two across it 0.56 each on average. These counts move charge from anions to cations, so they compare only between sites with like neighbours, and to about 0.03 electron. In our tests an imbalance of under 0.2 electron followed the gradient poorly.", "Where the asymmetry is near 1, Vzz's sign and axis say little.", "The remaining notes are on the crystal's structure and ground state.", "Such an estimate is often off by about 10 meV per atom. The estimate rests on a structure that a learned potential relaxed, and DFT didn't.", "Another structure of this formula, one from the Materials Project in space group P2_1/c, lies 75 meV per atom below the crystal.", "Without spin–orbit coupling, a wide gap in r²SCAN of an oxide of Bi is typically within about 10% of the measured edge of absorption."]}, "run_times": {"this_property": ["r²SCAN single point with electric field gradients (17 atoms, 140 k-points, 800 eV cutoff): 69 s on 16 vCPUs (Intel Xeon).", "r²SCAN single point (17 atoms, 140 k-points): 40 s on 16 vCPUs (Intel Xeon).", "Together these used 29 vCPU-minutes."]}}